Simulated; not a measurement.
{"formula": "Cu2InGaO4", "space_group": "P-3m1", "property": "point defect", "of": {"defect": "Si on Ga's site"}, "method": {"name": "r²SCAN supercell at one k-point, searched from several starting structures in PBEsol, corrected for its size, and set against HSE06's band edges", "program": "VASP 6.6.1, with our DFT code for the band edges and the permittivity, and pydefect 0.10.1 for the correction"}, "notes": ["Charges from +1 to −1 were calculated, in a supercell of 96 atoms whose images lie 10.9 Å apart. There, at one mean-value k-point, away from Γ, VASP relaxed nine defect structures with PBEsol, and then, with r²SCAN, the best at each charge that the defect held. A relaxation stops, often at its first step in the second functional, once it is predicted to gain under 4 meV more in the first or 8 meV in the second, and that gain is counted. One that runs out of steps may have up to 50 meV left. The size correction (after Kumagai and Oba) uses a static permittivity of 6.7 to 11.0 by axis.", "Only the nearest neighbours are listed, so longer bonds may be left out.", "The remaining notes are on the crystal's structure and ground state.", "r²SCAN binds monovalent Cu in oxides too weakly against divalent Cu and the metal, by about 0.1 eV for each Cu atom in our test against measurement. So it makes Cu₂O unstable against CuO and Cu, though the real one is stable.", "r²SCAN puts Cu's and Ag's filled d levels too high, so such a compound's gap is typically 0.8 to 1.5 eV too narrow, and can close."], "caution": "Some of these results are doubtful; see the notes after them.", "values": {"host_band_gap_eV": 1.86, "stable_charges": [1, 0], "transition_levels": [{"charges": "+1/0", "above_valence_band_eV": 1.79, "below_conduction_band_eV": 0.08, "kind": "shallow donor"}], "formation_energy_with_fermi_level_at_valence_band_top_eV": {"+1": 1.2, "0": 2.99}, "formation_energy_with_fermi_level_in_mid_gap_eV": 2.14, "growth_for_these_energies": {"favours_the_defect": "most", "chemical_potentials_from_elements_at_0_K_eV": {"Si": -6.1, "Ga": -2.95}, "in_equilibrium_with": ["the phases into which the crystal would decompose, in its place", "elemental Cu", "solid In₂O₃ from the Materials Project", "solid CuGaO₂ from the Materials Project", "solid In₂Si₂O₇ from the Materials Project"]}}, "structure": {"cell": {"a": 3.132, "c": 11.548}, "sites": [["Cu", "2d", "1/3", "2/3", 0.2584], ["In", "1a", 0, 0, 0], ["Ga", "1b", 0, 0, 0.5], ["O", "2d", "1/3", "2/3", 0.0992], ["O", "2d", "1/3", "2/3", 0.4177]], "relaxed_in": "r²SCAN", "starting_structure": "a calculated one from the Open Quantum Materials Database"}, "ground_state": {"method": "r²SCAN", "program": "our DFT code", "energy_above_hull_meV_per_atom": 66, "magnetic_order": "none"}, "notes_on_the_results": {"notes": ["Aligned by the mean electrostatic potential, HSE06's valence-band top lies 0.80 eV below r²SCAN's, and its conduction-band bottom 0.24 eV above r²SCAN's, whose gap is 0.83 eV with the supercell's settings. Unless it is said below, a deep level stays put while those edges move, so its depth changes by that edge's shift.", "The level (+1/0) is shallow: no deeper state of its electron was found by a search that began in PBEsol, and a hydrogen-like model with a calculated band mass of 0.48 free-electron masses binds it by roughly 0.075 eV.", "At a charge of +1, it has 6 O at 1.85 Å, where Ga had 6 O at 2.04 Å.", "These energies put the crystal 66 meV per atom above its competing phases of other formulas, so it is taken as level with them, which narrows the chemical potentials' range or fixes them.", "At a charge of −1 the extra electrons spread widely from each of the search's usual starting structures that settled in PBEsol, whose conduction band lies too low. So three distorted starting structures were relaxed again at a k-point where that band lies 0.85 eV higher. None gave a settled structure with those electrons localised in the gap. A DX centre isn't ruled out.", "O₂ is taken as no richer than at 1000 K and 1 bar, and all else is at 0 K. No growth is in equilibrium with so unstable a crystal. Its own atoms' chemical potentials are on average 0.07 eV higher than those that are used, and one element's may be many times that, which would shift the formation energies, but not the levels."], "on_the_method": {"known_error": "Twenty donors' levels were 0.15 eV from measured ones on average, but the seven deeper than 0.1 eV were 0.4 off and the worst 1.4; formation energies were 0.5 eV off for Schottky and Frenkel pairs, nearly all in halides, and a like calculation of neutral oxygen vacancies was 0.8 eV off."}}, "run_times": {"this_property": ["Our DFT code, r²SCAN single point (8 atoms, 144 k-points): 7 s on 4 vCPUs (Intel Xeon Platinum 8488C).", "Our DFT code, HSE06 single point with band energies (8 atoms, 225 k-points, bands at 3 k-points): 48 s on 16 vCPUs (AMD EPYC).", "Our DFT code, r²SCAN single point with band energies (8 atoms, 225 k-points, bands at 4 k-points): 7 s on 4 vCPUs (AMD EPYC).", "Our DFT code, r²SCAN DFPT Γ-point phonons, permittivity and Born charges with their ground state (8 atoms, 225 k-points, further k-points of its own for the field's response): 33 s on 16 vCPUs (AMD EPYC).", "pydefect, finite-size charge corrections, 8 runs: 2 to 3 s each on 4 vCPUs, summing to 20 s.", "Its runs, timed or not, include those on the perfect crystal, and any on an element, but not those behind its hull of competing phases."]}}